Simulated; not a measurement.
{"formula": "Rb3CdFe2F9", "space_group": "C2", "property": "magnetic ground state among collinear orders", "method": {"name": "r²SCAN+U (U = 2.5 eV on Fe)", "program": "dft", "known_error": "On oxides and halides with a U in our tests, it told rightly whether a magnet has a net moment or is an antiferromagnet in 158 of 184, missed measured ordered moments by 0.3 μB on average, and gave an order to 10 of 11 that really have none. Its competing phases and elements may have used any of our builds. Put on one zero, their energies agreed within 0.13 meV per atom in nine of ten, but about one magnetic run in fifty ended in another state."}, "notes": ["The moments are spins alone, and a site's is that within a sphere whose radius is about 0.4 of its atom's shortest bond.", "A label such as F3 counts that element's sites, in the structure's order.", "In our tests on five chlorides and bromides, the gap in r²SCAN with a U was up to 1.5 eV too narrow. We have tested no fluoride, whose gap may be several eV too narrow.", "With a U, an order of the d orbitals can distort a crystal far more than it really does."], "caution": "Some of these results are doubtful; see the notes after them.", "values": {"magnetic_order": "antiferromagnetic", "kind_of_order_is_decided_in_this_method": true, "net_moment_μB_per_formula_unit": 0.0, "site_moments_μB": {"Fe": [3.45, -3.45], "F3": [0.03, -0.03]}, "list_of_orders": [{"order": "the ground state's order (spins opposed in all of the Fe–Fe pairs at 4.17 Å, all at 4.23 Å and all at 6.09 Å)", "energy_meV_per_magnetic_atom": -16.6}, {"order": "spins opposed in all of the Fe–Fe pairs at 4.17 Å, all at 4.23 Å and none at 6.09 Å", "energy_meV_per_magnetic_atom": -15.6}, {"order": "spins opposed in all of the Fe–Fe pairs at 4.17 Å, none at 4.23 Å and none at 6.09 Å", "energy_meV_per_magnetic_atom": -12.5}, {"order": "spins opposed in all of the Fe–Fe pairs at 4.17 Å, none at 4.23 Å and all at 6.09 Å", "energy_meV_per_magnetic_atom": -12.1}, {"order": "parallel spins", "energy_meV_per_magnetic_atom": 0}]}, "structure": {"cell": {"a": 10.463, "b": 5.99, "c": 7.364, "beta": 90.65}, "sites": [["Rb", "2a", 0, 0, 0], ["Rb", "4c", 0.1659, 0.4927, 0.3326], ["Cd", "2b", 0, 0.9913, 0.5], ["Fe", "4c", 0.1672, 0.496, 0.8417], ["F", "2a", 0, 0.5024, 0], ["F", "4c", 0.0867, 0.2482, 0.6758], ["F", "4c", 0.0889, 0.7293, 0.6772], ["F", "4c", 0.1701, 0.9913, 0.325], ["F", "4c", 0.2483, 0.26, 0.9997]], "relaxed_in": "r²SCAN+U (U = 2.5 eV on Fe)", "starting_structure": "a calculated one from the Alexandria database"}, "ground_state": {"method": "r²SCAN+U", "program": "dft", "energy_above_hull_meV_per_atom": 1}, "notes_on_the_results": {"notes": ["By their coarse meshes of k-points, the list's energies can be several meV off.", "The crystal's relaxation began in space group P-3m1 with 15 atoms in the primitive cell, and didn't keep that symmetry.", "Spins are opposed in all of the Fe–Fe pairs at 4.16 Å and in all at 4.23 Å. The spins form alternating (001) layers, 2.3 to 5.0 Å apart. The pairs that F bridges at over 140° are Fe–F–Fe at 4.16 Å (177°) and 4.23 Å (178°), all opposed.", "This is the lowest state found from ten collinear starts. The list's distances and energies, per Fe, are from rougher runs with fewer k-points, on the structure relaxed from parallel spins. With the two compared states relaxed and with the full k-points, this state lies 16.7 meV per Fe below parallel spins. The list leaves out further states, from −6.6 up.", "The electrons with a U may settle in several states, and this is the lowest that a search found in this cell. The orbitals with a U have less symmetry than the starting structure, and the atoms were free to follow. A run that starts from free atoms' orbitals, with high parallel spins, ends instead in another insulating state. That lies 5 meV per atom above the lowest state that a search of the orbitals finds, with both on a starting guess that a learned potential had relaxed and DFT hadn't."]}}